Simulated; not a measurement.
{"formula": "Sc5PdPt2", "space_group": "Pbam", "property": "Bader charges", "method": {"name": "r²SCAN, with Bader's analysis of the density", "program": "our DFT code", "known_error": "In our tests on over 100 crystals, our DFT code's and VASP's mean charges of an element differed by 0.01 e in the median, and by about 0.3 e at most, in perchlorates, where our DFT code's match a calculation with all the electrons."}, "notes": ["A Bader charge is not an oxidation state: in a salt it's usually smaller, and in an alloy it also counts how the atoms share the space.", "Our own script averages the atoms' charges, and gives any maximum of the density on a bond between two like atoms of a non-metal or metalloid to those atoms.", "Electrons between the atoms, as in an electride, count as an atom's unless the density has a maximum there.", "The values leave out spin–orbit coupling."], "structure": {"cell": {"a": 6.274, "b": 10.996, "c": 4.557}, "sites": [["Sc", "2a", 0, 0, 0], ["Sc", "4g", 0.1595, 0.2821, 0], ["Sc", "4h", 0.1815, 0.6013, 0.5], ["Pd", "2c", 0, 0.5, 0], ["Pt", "4h", 0.0894, 0.8502, 0.5]], "relaxed_in": "r²SCAN", "starting_structure": "a calculated one from the Alexandria database"}, "values": {"mean_charges_e": {"Sc": 1.51, "Pd": -2.44, "Pt": -2.56}, "mean_basin_volumes_Å3": {"Sc": 11.8, "Pd": 32.1, "Pt": 33.1}}, "ground_state": {"method": "r²SCAN", "program": "our DFT code", "energy_above_hull_meV_per_atom": 79, "magnetic_order": "none"}, "run_times": {"this_property": ["Our DFT code, r²SCAN single point with Bader charges (16 atoms, 288 k-points): 30 s on 16 vCPUs (Intel Xeon)."]}}